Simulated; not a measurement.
{"formula": "KCa(CO3)F", "space_group": "P-6m2", "property": "Pockels effect", "method": {"name": "r²SCAN perturbation theory for χ⁽²⁾, the Raman tensors, the Born charges and the vibrations at Γ, in a clamped cell at 0 K and at low optical frequency", "program": "The DFT code, with our own scripts for combining those by Veithen, Gonze and Ghosez's formula", "known_error": "In our tests on ten bulk crystals with gaps over 1.5 eV in r²SCAN, a main entry was typically 16% from the measured one and 0.6 to 1.3 times it, but three or four times off against films of AlN and GaN, and other entries were rougher."}, "notes": ["r is in Voigt's notation, with x along a and z along c. Symmetry gives the entries that aren't listed, and all change sign in the inverted crystal.", "Each largest value is over all polarisations of the light and directions of the field. The field's sense, which isn't given, is the one that makes r positive, and its parts' signs follow that.", "A field E changes the refractive index n by −n³rE/2.", "The remaining notes are on the crystal's structure and ground state.", "The gap in r²SCAN is typically 20 to 30% too narrow, by our tests."], "structure": {"cell": {"a": 5.079, "c": 4.457}, "sites": [["K", "1a", 0, 0, 0], ["Ca", "1d", "1/3", "2/3", 0.5], ["C", "1f", "2/3", "1/3", 0.5], ["O", "3k", 0.8127, 0.1873, 0.5], ["F", "1c", "1/3", "2/3", 0]], "relaxed_in": "r²SCAN", "starting_structure": "a measured one from the Crystallography Open Database"}, "values": {"largest_r_pm_per_V": 4.05, "largest_n3r_pm_per_V": 15.5, "largest_n3r_over_the_permittivity_along_the_field_pm_per_V": 1.76, "of_the_largest_r": {"light_polarised": "along a", "field": "at θ = 90° from z and φ = 90° from x", "electrons_part_pm_per_V": 1.56, "ions_part_pm_per_V": 2.5, "clamped_permittivity_along_the_field": 8.81, "vibrations_that_give_most": [{"frequency_cm-1": 199, "part_pm_per_V": 1.93, "kinetic_energy": "63% on Ca and 30% on O"}, {"frequency_cm-1": 122, "part_pm_per_V": 0.45, "kinetic_energy": "54% on F and 45% on K"}]}, "r_pm_per_V": {"r22": -4.05}, "electrons_parts_pm_per_V": {"r22": -1.56}, "ions_parts_pm_per_V": {"r22": -2.5}, "refractive_indices_for_light_polarised": {"across c": 1.564, "along c": 1.448}}, "ground_state": {"method": "r²SCAN", "program": "dft", "energy_above_hull_meV_per_atom": 0, "magnetic_order": "none"}, "notes_on_the_results": {"notes": ["The electrons' response keeps r²SCAN's own gap, which is about 5.0 eV on its k-mesh, though a mesh can miss the band edges. The cell is clamped, as above its acoustic resonances, so the part that a piezoelectric strain adds is left out.", "The product n³r is largest for about the same light and field as r.", "The ratio of n³r to the clamped permittivity along the field is largest for about the same light and field as r."]}, "run_times": {"this_property": ["r²SCAN DFPT Raman tensors and χ⁽²⁾ with their ground state (7 atoms, 36 k-points, 5×5×5 k-mesh for the density and further k-points of its own for the field's response): 15 s on 16 vCPUs (AMD EPYC).", "r²SCAN DFPT Γ-point phonons, permittivity and Born charges with their ground state (7 atoms, 5×5×5 k-mesh, further k-points of its own for the field's response): 18 s on 4 vCPUs (AMD EPYC).", "Together these used 5.2 vCPU-minutes."]}}